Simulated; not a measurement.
{"formula": "AgInSe1.792S0.208", "space_group": "I-42d", "property": "random alloy", "of": {"alloy": "AgIn(Se1-xSx)2", "x": 0.104}, "method": {"name": "r²SCAN+rVV10 on a special quasirandom cell of 96 atoms, at 0 K and without the entropy of mixing; the gap is HSE06's without spin–orbit coupling, self-consistent on one k-point, plus what a dense mesh adds in the end members, and with degenerate band edges averaged", "program": "The DFT code, and icet 4.0 for the arrangement", "known_error": "In our tests on 14 alloys of tetrahedral semiconductors, the gap (with spin–orbit coupling, where that was calculated) was on average 0.2 eV narrower than the measured one (mostly at low temperature); outside the nitrides the bowing was on average 0.1 eV off, and usually too small; and six alloys' interaction parameters lay on average 0.03 eV from those fitted to phase diagrams, usually above."}, "notes": ["The gap with spin–orbit coupling is HSE06's, less the 0.03 eV that the coupling takes from the end members' gaps in r²SCAN+rVV10, in proportion.", "The distances are means over each shared site's 4 nearest atoms.", "The formation energy is relative to fcc Ag, fcc In, trigonal Se and orthorhombic S₈."], "structure": {"cell": {"a": 6.089, "c": 11.738}, "sites": [["Ag", "4a", 0, 0, 0], ["In", "4b", 0, 0, 0.5], [{"Se": 0.896, "S": 0.104}, "8d", 0.2558, 0.25, 0.125]], "relaxed_in": "r²SCAN+rVV10", "starting_structure": "one between the relaxed AgInSe2 and AgInS2, both begun in the structure of AgInSe2, which is a measured one from the Crystallography Open Database"}, "values": {"band_gap_eV": 0.99, "band_gap_with_spin_orbit_eV": 0.96, "gap_type": "direct", "valence_top_at": "Γ", "conduction_bottom_at": "Γ", "bowing_at_this_x_eV": 0.01, "end_members_gaps_in_this_structure_eV": {"AgInSe2": 0.93, "AgInS2": 1.48}, "mixing_energy_meV_per_atom": 0.8, "interaction_parameter_eV_per_shared_site": 0.018, "formation_energy_eV_per_atom": -0.504, "density_g_per_cm3": 5.66, "volume_Å3_per_atom": 27.2, "volume_above_vegards_law_percent": -0.1, "mean_nearest_neighbour_distances_Å": {"Ag–Se": 2.64, "Ag–S": 2.52, "In–Se": 2.6, "In–S": 2.49}}, "ground_state": {"method": "r²SCAN+rVV10", "program": "dft", "energy_above_hull_meV_per_atom": 1}, "notes_on_the_results": {"notes": ["The structure is the supercell's average, in AgInSe2's symmetry, and the atoms lie up to 0.26 Å from its sites. A learned potential took the relaxation's first steps, and DFT finished it."]}, "run_times": {"this_property": ["r²SCAN+rVV10 single point, 5 runs (8 atoms): from 6 s (75 k-points, spin-polarised, light settings) to 20 s (200 k-points) on 4 vCPUs, summing to 59 s.", "r²SCAN+rVV10 relaxation (8 atoms, 75 k-points, 5 steps): 15 s on 4 vCPUs (Intel Xeon 6975P-C).", "r²SCAN+rVV10 single point with band energies, 3 runs (8 atoms, 5×5×5 k-mesh): from 12 s to 35 s (both of those: bands at 3 k-points) on 4 vCPUs, summing to 62 s.", "The learned potential PET-MAD, first guess at the structure, which DFT may not use (8 atoms): 17 s on 4 vCPUs (AMD EPYC).", "r²SCAN+rVV10 single point, 5 runs (8 atoms): from 9 s (75 k-points, spin-polarised) to 14 s (96 k-points) on 4 vCPUs (AMD EPYC), summing to 55 s.", "r²SCAN+rVV10 relaxation (8 atoms, 5×5×5 k-mesh, 5 steps): 14 s on 4 vCPUs (AMD EPYC).", "r²SCAN+rVV10 relaxation (96 atoms, 2×2×2 k-mesh, 4 steps): 2.8 min on 16 vCPUs (AMD EPYC).", "r²SCAN+rVV10 single point with band energies, 4 runs (8 atoms): from 7 s (12 k-points, bands at 1 k-point) to 17 s (147 k-points, bands at 70 k-points) on 4 vCPUs (AMD EPYC), summing to 41 s.", "r²SCAN+rVV10 single point with band energies (96 atoms, 1 k-point, bands at 1 k-point): 30 s on 16 vCPUs (AMD EPYC).", "The learned potential PET-MAD, relaxations of the shaken end members, with the choice of their supercell (96 atoms): 3.4 min on 4 vCPUs (AMD EPYC).", "HSE06 single point with band energies, 4 runs (8 atoms, bands at 1 k-point): from 12 s to 17 s (both of those: 75 k-points) on 16 vCPUs (AMD EPYC), summing to 58 s.", "icet and the learned potential PET-MAD, search for a special quasirandom structure, and its relaxation to start DFT from (96 atoms): 59 s on 4 vCPUs (AMD EPYC).", "r²SCAN+rVV10+SOC single point with band energies, 2 runs (8 atoms, 12 k-points, bands at 1 k-point): 14 to 22 s each on 4 vCPUs (AMD EPYC).", "HSE06 single point with unfolded bands (96 atoms, 1 k-point, bands at 1 k-point): 33 min on 32 vCPUs (AMD EPYC).", "Together these used 20 vCPU-hours.", "Its runs, timed or not, include those on its pure end members."]}}